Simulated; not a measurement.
{"material": "amorphous SiO₂/largely crystalline HfO₂ with an oxide layer of 75% V and 25% Lu", "family": "dipole layers between amorphous silica and largely crystalline hafnia", "design": {"dopant": "Lu", "codopant": "V", "share": 75}, "added_cations_1e14_per_cm2": {"Lu": 1.81, "V": 5.44}, "method": "Learned potentials made this structure. NEP89 quenched the two films, and PET-MAD relaxed them, and then, with every mass set to 25 u, melted the middle of the stack at 5000 K, held it at 3200 K for 4.5 ps, cooled it to 1400 K in 9 ps and then to 100 K, and relaxed it. r²SCAN at 500 eV (PAW, Γ point, dipole correction) then relaxed it for up to 12 steps, towards 0.12 eV/Å. Atoms tagged 0 stayed where the potentials put them, and those tagged 2 moved as one body. The undoped stacks' and crystalline oxides' values were calculated beforehand in the DFT code, with the same PAW files. A threshold shift is the vacuum step of a blank, which is the same stack with a layer of HfO₂, less this stack's.", "check_against_measurements": "This method missed its check: for six elements, differences between mean shifts were 0.32 V off, where 0.25 was allowed and predicting no change gives 0.44. That supports a large change's direction, and not its size. The other quantities are unchecked. No measured shift was compared for Lu. No measured shift was compared for V.", "limits": "There is no silicon channel, gate metal or fixed charge, and the layer was put at the interface by hand. The potentials have no explicit long-range electrostatics. PET-MAD's energies favour large dipoles more than r²SCAN's do, so it probably exaggerates differences between layers. The slab's free faces can set its gap. The melt's height is fixed by an assumed volume for each oxide, which the added thickness mostly repeats.", "note": "This is one small glass. Its step scatters from glass to glass by 0.6 to 1.2 V, depending on the layer, so only the mean of many is a prediction. A state's shares are as the DFT code divides it among the atoms, and another division would give other shares.", "zero_of_the_shifts": "The blank only adds HfO₂ to HfO₂, which should shift nothing, yet its vacuum step lies 0.26 ± 0.05 V from that of the stack with no layer, for an unknown cause. So the zero of these shifts is unsure by about that much, and those from the blank were mostly more negative than the measured ones. This layer's mean shift is negative from the blank and positive from the stack with no layer, so the calculation doesn't show which way it moves a threshold.", "threshold_shift_of_all_cells_V": {"mean": -0.112, "standard_error": 0.066, "cells": 127, "mean_from_the_stack_with_no_layer": 0.15}, "r2SCAN": {"vacuum_step_hafnia_less_silica_eV": -1.474, "slab_gap_eV": 2.172, "highest_filled_state_shares": {"O": 0.95, "Si": 0.0, "Hf": 0.05, "Lu": 0.0, "V": 0.0}, "lowest_empty_state_shares": {"O": 0.23, "Si": 0.0, "Hf": 0.02, "Lu": 0.0, "V": 0.75}, "threshold_shift_V": -0.071, "largest_force_left_eV_per_angstrom": 0.294, "dopants": {"Lu": {"effective_coordination_number": 4.87, "oxygen_bond_angstrom": 2.153, "share_of_its_oxygens_on_Si": 0.4, "share_of_its_oxygens_on_Hf": 0.4}, "V": {"effective_coordination_number": 3.79, "oxygen_bond_angstrom": 1.715, "share_of_its_oxygens_on_Si": 0.33, "share_of_its_oxygens_on_Hf": 0.42}}, "Si_O_Si_bridges": 40, "oxygens_on_one_Si": 16, "O_O_bonds": 0}, "structure_from_the_learned_potentials": {"cell_angstrom": [10.5, 10.5, 30.0], "elements": "O Si Si Si O O O Si O O O O O O O Si O O Si Si O O Si O O Si O O Si O Si O Si O Si O O O Si O O O O O Si Si O O O Si O O O O Si O O Si O O O O O Si O Si O Si Si Si O O O O O Hf O Hf O O Hf Hf Hf Hf Hf O O O Hf O O O O Hf O Hf O O O O O O O O O O O O O Hf O Hf Hf O Hf Hf O O O O Hf Hf O O O Hf O O Hf O Hf Hf Hf O O O Hf O O O O Hf O O Lu O O O O O Lu O O V V O V O V O O O O O O O V O O V", "tags": "11101010011010101100010010001110100001111110111101101010100001010011101011112111111121212122222122121222122212212221111121112221112222112212212111111111111111111111111111", "positions_angstrom": [[2.953, 7.52, 12.349], [6.176, 9.97, 10.266], [2.316, 7.919, 15.821], [6.634, 8.382, 7.59], [7.808, 3.968, 15.369], [3.826, 2.789, 8.905], [7.312, 0.165, 11.184], [9.465, 2.589, 8.358], [0.504, 2.255, 7.894], [3.568, 5.481, 14.086], [0.34, 8.089, 10.99], [0.215, 10.23, 7.852], [3.237, 8.035, 9.666], [9.564, 5.928, 6.171], [5.246, 0.715, 9.81], [0.152, 10.073, 6.216], [0.561, 3.122, 11.619], [5.557, 3.284, 10.794], [8.408, 1.641, 5.921], [4.251, 2.934, 7.366], [5.741, 6.997, 7.592], [3.567, 1.862, 11.433], [5.97, 5.375, 7.513], [7.142, 5.053, 6.449], [6.873, 5.321, 11.688], [5.689, 0.572, 6.183], [8.088, 7.968, 7.047], [10.138, 7.206, 8.481], [10.451, 1.788, 10.952], [1.471, 8.912, 16.682], [5.903, 4.828, 10.493], [8.391, 1.663, 7.556], [3.271, 1.183, 12.87], [6.766, 9.087, 9.032], [2.854, 0.858, 6.229], [1.548, 0.157, 5.557], [4.211, 0.313, 5.513], [1.065, 0.957, 10.089], [10.167, 6.979, 10.06], [9.725, 0.801, 12.021], [2.909, 2.325, 13.945], [6.02, 8.434, 14.065], [0.01, 9.711, 14.432], [4.683, 4.481, 7.066], [7.665, 8.49, 14.095], [2.439, 6.325, 13.371], [8.128, 7.292, 13.109], [9.289, 2.303, 9.931], [3.076, 2.492, 6.304], [7.06, 2.838, 14.448], [0.332, 5.478, 10.277], [6.43, 4.784, 8.949], [8.601, 6.84, 10.548], [9.149, 4.119, 7.962], [8.23, 6.153, 11.961], [2.651, 0.53, 7.839], [4.663, 5.921, 10.566], [9.586, 7.378, 6.948], [9.504, 0.503, 5.523], [8.792, 3.213, 5.522], [6.974, 1.133, 5.333], [2.155, 0.089, 12.64], [6.045, 9.573, 6.678], [4.559, 2.138, 10.216], [5.433, 1.809, 7.22], [8.686, 4.574, 6.468], [8.03, 9.97, 13.532], [8.145, 0.681, 12.48], [0.298, 4.719, 11.706], [1.196, 0.878, 8.473], [7.702, 2.132, 13.101], [10.424, 8.464, 6.05], [8.411, 2.38, 20.933], [10.239, 3.935, 17.237], [1.382, 1.118, 16.2], [6.666, 6.44, 19.892], [10.202, 1.03, 22.852], [8.259, 4.446, 17.267], [3.499, 9.755, 18.745], [1.52, 4.234, 20.344], [3.794, 3.757, 14.972], [8.399, 8.378, 17.559], [8.758, 1.19, 19.334], [3.228, 5.198, 20.664], [6.702, 4.809, 24.241], [9.981, 7.969, 18.651], [4.953, 8.761, 24.605], [4.771, 4.633, 16.563], [4.953, 7.393, 23.135], [5.274, 7.625, 20.994], [3.198, 3.559, 22.655], [6.702, 6.277, 22.846], [10.205, 3.559, 22.658], [10.201, 4.808, 24.244], [3.2, 1.03, 22.85], [6.676, 9.469, 20.678], [4.949, 3.512, 24.605], [1.454, 8.758, 24.607], [8.77, 9.984, 20.378], [10.201, 6.278, 22.85], [7.415, 4.544, 19.271], [1.454, 3.511, 24.618], [1.451, 0.701, 24.667], [8.452, 0.704, 24.666], [1.565, 7.249, 14.447], [8.448, 5.956, 24.664], [6.709, 3.557, 22.658], [4.953, 0.702, 24.659], [5.157, 1.726, 17.663], [4.952, 2.143, 23.134], [6.709, 8.806, 22.652], [1.504, 3.302, 18.635], [1.451, 7.393, 23.132], [1.451, 5.954, 24.665], [8.452, 7.395, 23.133], [4.442, 0.984, 19.452], [3.421, 4.424, 18.732], [1.32, 9.653, 20.188], [2.175, 3.478, 16.506], [8.305, 7.347, 20.991], [10.202, 10.055, 24.238], [3.177, 8.619, 20.407], [4.784, 2.369, 20.968], [0.103, 1.81, 18.936], [3.204, 6.279, 22.85], [6.704, 10.058, 24.237], [10.204, 8.807, 22.651], [2.654, 1.754, 18.992], [6.566, 3.228, 20.588], [6.902, 8.35, 19.036], [1.451, 2.146, 23.141], [8.454, 2.147, 23.139], [3.201, 10.054, 24.237], [8.457, 3.513, 24.616], [4.741, 10.066, 20.874], [5.326, 4.978, 20.699], [3.201, 4.807, 24.242], [6.706, 1.029, 22.847], [6.984, 1.515, 15.435], [4.954, 5.955, 24.667], [8.455, 8.761, 24.608], [10.25, 8.376, 20.514], [3.201, 8.806, 22.65], [5.452, 6.439, 18.212], [1.035, 8.952, 12.726], [5.547, 3.31, 14.199], [8.208, 8.342, 15.579], [9.707, 1.765, 15.347], [9.374, 5.083, 12.404], [3.437, 8.754, 14.951], [1.504, 10.459, 18.232], [5.405, 10.16, 16.079], [1.447, 7.339, 21.11], [0.529, 3.017, 15.817], [4.088, 7.573, 10.892], [8.095, 6.361, 17.545], [10.457, 0.241, 15.741], [7.458, 10.359, 17.698], [6.675, 1.208, 17.077], [6.598, 0.998, 19.824], [4.627, 0.393, 13.47], [0.478, 3.901, 14.524], [7.804, 2.407, 17.828], [5.322, 8.828, 11.119], [2.994, 6.707, 16.668], [3.244, 6.804, 19.514], [4.077, 5.707, 17.671], [9.8, 10.206, 17.262], [1.504, 5.352, 12.553], [4.886, 9.619, 14.652]]}, "structure_after_r2SCAN": {"cell_angstrom": [10.5, 10.5, 30.0], "elements": "O Si Si Si O O O Si O O O O O O O Si O O Si Si O O Si O O Si O O Si O Si O Si O Si O O O Si O O O O O Si Si O O O Si O O O O Si O O Si O O O O O Si O Si O Si Si Si O O O O O Hf O Hf O O Hf Hf Hf Hf Hf O O O Hf O O O O Hf O Hf O O O O O O O O O O O O O Hf O Hf Hf O Hf Hf O O O O Hf Hf O O O Hf O O Hf O Hf Hf Hf O O O Hf O O O O Hf O O Lu O O O O O Lu O O V V O V O V O O O O O O O V O O V", "tags": "11101010011010101100010010001110100001111110111101101010100001010011101011112111111121212122222122121222122212212221111121112221112222112212212111111111111111111111111111", "positions_angstrom": [[3.069, 7.206, 12.404], [6.125, 9.847, 10.305], [2.609, 7.465, 15.828], [6.634, 8.382, 7.59], [7.956, 3.359, 15.516], [3.826, 2.789, 8.905], [7.259, -0.082, 11.293], [9.465, 2.589, 8.358], [0.504, 2.255, 7.894], [3.737, 4.958, 13.866], [0.354, 7.821, 11.057], [0.215, 10.23, 7.852], [3.099, 7.815, 9.726], [9.564, 5.928, 6.171], [5.198, 0.601, 9.861], [0.152, 10.073, 6.216], [0.522, 2.958, 11.683], [5.584, 3.134, 10.753], [8.408, 1.641, 5.921], [4.251, 2.934, 7.366], [5.741, 6.997, 7.592], [3.516, 1.81, 11.435], [5.97, 5.375, 7.513], [7.142, 5.053, 6.449], [6.864, 5.132, 11.66], [5.689, 0.572, 6.183], [8.088, 7.968, 7.047], [10.138, 7.206, 8.481], [10.447, 1.663, 10.924], [1.723, 8.28, 16.824], [5.889, 4.685, 10.47], [8.391, 1.663, 7.556], [3.189, 0.942, 12.771], [6.766, 9.087, 9.032], [2.854, 0.858, 6.229], [1.548, 0.157, 5.557], [4.211, 0.313, 5.513], [1.121, 0.934, 10.069], [10.153, 6.807, 10.036], [9.783, 0.544, 11.874], [2.752, 1.961, 13.958], [6.202, 8.514, 14.337], [0.37, 9.259, 14.619], [4.683, 4.481, 7.066], [7.816, 8.249, 14.152], [2.588, 5.92, 13.353], [7.981, 7.05, 13.09], [9.298, 2.246, 9.922], [3.076, 2.492, 6.304], [7.228, 2.284, 14.544], [0.29, 5.284, 10.222], [6.43, 4.784, 8.949], [8.588, 6.667, 10.52], [9.149, 4.119, 7.962], [8.208, 5.971, 11.928], [2.651, 0.53, 7.839], [4.615, 5.73, 10.536], [9.586, 7.378, 6.948], [9.504, 0.503, 5.523], [8.792, 3.213, 5.522], [6.974, 1.133, 5.333], [2.137, -0.188, 12.427], [6.045, 9.573, 6.678], [4.518, 2.044, 10.204], [5.433, 1.809, 7.22], [8.686, 4.574, 6.468], [8.398, 9.616, 13.497], [8.284, 0.349, 12.466], [0.281, 4.556, 11.675], [1.196, 0.878, 8.473], [7.903, 1.772, 13.152], [10.424, 8.464, 6.05], [8.785, 1.603, 20.931], [10.635, 3.216, 17.319], [1.668, 0.485, 16.47], [6.995, 5.632, 19.955], [10.608, 0.096, 22.817], [8.658, 3.769, 17.334], [3.901, 9.012, 18.73], [1.957, 3.485, 20.271], [3.975, 3.294, 14.871], [8.692, 7.694, 17.51], [9.314, 0.435, 19.394], [3.518, 4.618, 20.538], [7.108, 3.875, 24.205], [10.308, 7.323, 18.604], [5.359, 7.827, 24.57], [4.952, 4.146, 16.418], [5.359, 6.459, 23.099], [5.494, 6.639, 20.991], [3.603, 2.624, 22.619], [7.107, 5.342, 22.811], [10.611, 2.624, 22.622], [10.607, 3.873, 24.208], [3.606, 0.095, 22.814], [7.214, 8.734, 20.696], [5.355, 2.578, 24.57], [1.86, 7.823, 24.571], [9.285, 9.187, 20.413], [10.607, 5.343, 22.815], [7.835, 3.805, 19.252], [1.86, 2.577, 24.582], [1.857, -0.234, 24.632], [8.857, -0.23, 24.631], [1.807, 6.724, 14.558], [8.854, 5.021, 24.629], [7.115, 2.622, 22.622], [5.359, -0.232, 24.624], [5.8, 1.433, 18.0], [5.358, 1.209, 23.098], [7.115, 7.872, 22.616], [2.0, 2.56, 18.552], [1.857, 6.458, 23.096], [1.856, 5.02, 24.629], [8.858, 6.46, 23.097], [4.932, 0.165, 19.384], [3.734, 3.862, 18.588], [1.751, 8.78, 20.263], [2.502, 2.96, 16.402], [8.726, 6.48, 20.966], [10.608, 9.12, 24.202], [3.656, 7.848, 20.38], [5.26, 1.414, 20.964], [0.642, 1.065, 19.116], [3.609, 5.344, 22.815], [7.11, 9.124, 24.201], [10.61, 7.873, 22.615], [3.196, 1.043, 18.899], [6.924, 2.419, 20.524], [7.316, 7.581, 19.096], [1.857, 1.211, 23.106], [8.86, 1.213, 23.104], [3.607, 9.12, 24.201], [8.863, 2.578, 24.58], [5.236, 9.193, 20.82], [5.653, 4.097, 20.614], [3.606, 3.872, 24.206], [7.111, 0.094, 22.811], [7.26, 0.885, 15.42], [5.359, 5.02, 24.632], [8.861, 7.827, 24.572], [10.68, 7.487, 20.469], [3.607, 7.872, 22.614], [5.954, 5.654, 18.189], [1.206, 8.577, 12.774], [5.699, 2.669, 14.235], [8.522, 7.883, 15.53], [10.139, 1.33, 15.298], [9.386, 4.955, 12.401], [3.48, 8.5, 14.871], [1.91, 9.747, 18.346], [5.027, 10.334, 16.07], [1.955, 6.333, 21.029], [0.847, 2.628, 15.724], [4.069, 7.366, 10.874], [8.616, 5.685, 17.368], [10.734, -0.226, 15.922], [7.304, 9.493, 17.367], [7.047, 0.607, 17.112], [7.13, 0.08, 19.746], [4.55, 0.148, 13.34], [0.558, 3.792, 14.709], [8.415, 1.54, 17.81], [5.274, 8.639, 11.068], [3.577, 6.382, 16.543], [3.638, 6.172, 19.243], [4.438, 5.226, 17.623], [9.928, 9.692, 17.404], [1.515, 5.147, 12.504], [4.848, 9.548, 14.676]]}, "run_times": ["melt and quench of 2 cells with the learned potential PET-MAD, 64 runs (170 atoms): 2,165 to 5,495 s each on 4 vCPUs (AMD EPYC, Intel Xeon).", "r²SCAN relaxation, 128 runs (170 atoms): 115 to 897 s each on 16 vCPUs (AMD EPYC, Intel Xeon).", "HSE06 single point, 4 runs (170 atoms): 672 to 1,406 s each on 16 vCPUs (AMD EPYC, Intel Xeon)."]}